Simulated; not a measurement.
{"material": "amorphous Er₀.₇Al₀.₃O₀.₉₁N₀.₃₉ on monolayer WSe₂", "family": "amorphous insulators on monolayer channels", "design": {"channel": "WSe2", "host": "Er", "guest": "Al", "share": 0.3, "nitrogen": 0.3}, "what": "one cell of amorphous Er₀.₇Al₀.₃O₀.₉₁N₀.₃₉", "formula": "Al14Er32N18O42", "method": "Quenched from the melt with the learned potential PET-MAD, which also gave the vibrations, and relaxed with its cell in r²SCAN (our DFT code). The gap with vibrations is from one snapshot, so its difference from the gap at rest is noisy. A gap is at Γ. It passes over one filled level for every 20 anions, and up to as many empty ones that are spread over fewer than ten atoms. The optical permittivity is from r²SCAN in VASP.", "check_against_measurements": {"summary": "This method failed its check, against 20 barriers for holes by photoemission on MoS₂ and WS₂ of one or more layers. A change of insulator was 1.31 eV off (root mean square), where 0.5 was allowed and predicting no change gives 1.28. The values were 1.0 eV off, and the worst, one each of TiO₂ and ZnO, 2.5 eV. Three changes of channel on silica were 0.95 eV off, against 0.57. Six conduction edges by internal photoemission were from 0.4 eV too low to 1.4 eV too high. These figures are from before hydrogen was tethered to the anions in the melt. The channel's gap, which the barrier for electrons subtracts, is unchecked, as are the density, the permittivity and the bonds.", "properties": {}}, "known_limit": "Where our DFT code holds a lanthanide's 4f shell in the core, it uses pslibrary's PAW files with an added f projector. That projector was set by agreement with VASP, so a repeat in VASP isn't wholly independent.", "caveats": ["The learned potential treated Er as Y. DFT has Er with its 4f shell in the core, so the edges leave out any 4f levels.", "By our own rule, a cell is partly crystallised if its cations' strongest Bragg peak is over half a perfect crystal's. Glassy ones have 0.15 to 0.4 of it, and some lie between.", "The hybrid's gaps of these glasses can miss those of real films by about 2 eV either way. Silica's is 9.9 eV against a measured 8.9 (Afanas'ev and Stesmans, 2000)."], "quench_ps": 13.8, "partly_crystallised": false, "density_g_cm3": 7.744, "optical_permittivity_zz": 4.302, "gap_ev": {"r2scan": 3.281, "hse06": 4.048, "dielectric_dependent_pbe0": 4.635, "dielectric_dependent_pbe0_with_vibrations": 4.674}, "cations": {"Al": {"anions_around": 4.071, "median_bond_angstrom": 1.839}, "Er": {"anions_around": 6.344, "median_bond_angstrom": 2.3}}, "largest_force_left_ev_angstrom": 0.031, "structure_from_learned_potential": {"lattice_angstrom": [[11.479, 0.0, 0.0], [0.0, 11.479, 0.0], [0.0, 0.0, 11.479]], "sites_fractional": [["Al", 0.6533, 0.9955, 0.3576], ["O", 0.6296, 0.6424, 0.6838], ["O", 0.0714, 0.7225, 0.2296], ["Al", 0.8044, 0.9208, 0.7702], ["Er", 0.3539, 0.0362, 0.2213], ["O", 0.0631, 0.831, 0.0109], ["N", 0.5567, 0.4, 0.7453], ["Er", 0.6331, 0.8116, 0.5657], ["O", 0.9329, 0.9287, 0.1987], ["O", 0.8497, 0.295, 0.3091], ["O", 0.375, 0.2165, 0.175], ["O", 0.6842, 0.7472, 0.3967], ["O", 0.9908, 0.8261, 0.4457], ["N", 0.4335, 0.0857, 0.7814], ["Er", 0.9274, 0.115, 0.2629], ["Al", 0.6064, 0.4933, 0.6234], ["Er", 0.5808, 0.7925, 0.1369], ["O", 0.5047, 0.2246, 0.5413], ["Al", 0.8923, 0.4596, 0.5203], ["Er", 0.7034, 0.3105, 0.1773], ["O", 0.438, 0.8252, 0.5922], ["Al", 0.3626, 0.2952, 0.536], ["Er", 0.787, 0.595, 0.0292], ["Er", 0.9635, 0.4471, 0.2209], ["Er", 0.083, 0.6604, 0.4608], ["O", 0.7669, 0.2538, 0.8071], ["O", 0.3582, 0.4676, 0.1396], ["Er", 0.6693, 0.5601, 0.3804], ["N", 0.6231, 0.2268, 0.0217], ["O", 0.2294, 0.0214, 0.0632], ["N", 0.8105, 0.8502, 0.631], ["O", 0.3203, 0.9827, 0.428], ["Er", 0.7979, 0.1336, 0.9494], ["Al", 0.6015, 0.0586, 0.133], ["N", 0.9721, 0.5694, 0.6054], ["Er", 0.1236, 0.9144, 0.1844], ["O", 0.5853, 0.9838, 0.4943], ["N", 0.5436, 0.9413, 0.2524], ["N", 0.9174, 0.9934, 0.8534], ["Er", 0.2416, 0.3287, 0.2385], ["Al", 0.0612, 0.6256, 0.7292], ["O", 0.121, 0.3515, 0.0627], ["Al", 0.3633, 0.5109, 0.4777], ["Er", 0.6743, 0.3897, 0.904], ["Er", 0.6046, 0.1878, 0.7182], ["Er", 0.874, 0.8811, 0.0226], ["O", 0.9376, 0.1413, 0.0758], ["Er", 0.4229, 0.0296, 0.5832], ["N", 0.1176, 0.5112, 0.8181], ["O", 0.3471, 0.3722, 0.3988], ["Er", 0.2501, 0.4816, 0.9576], ["Er", 0.9713, 0.4211, 0.9196], ["Al", 0.8965, 0.9259, 0.5203], ["O", 0.2732, 0.8159, 0.8138], ["Er", 0.3167, 0.6982, 0.6711], ["O", 0.7437, 0.165, 0.587], ["N", 0.5875, 0.5644, 0.0208], ["O", 0.9767, 0.5807, 0.0622], ["O", 0.465, 0.0385, 0.0542], ["O", 0.4774, 0.6588, 0.2368], ["N", 0.7024, 0.9759, 0.0429], ["O", 0.5945, 0.4439, 0.2516], ["N", 0.8212, 0.4084, 0.0683], ["N", 0.0272, 0.2659, 0.8182], ["N", 0.3216, 0.4361, 0.6153], ["O", 0.3795, 0.5661, 0.8196], ["N", 0.2894, 0.6509, 0.4428], ["O", 0.1364, 0.4863, 0.2918], ["O", 0.219, 0.6445, 0.0507], ["Er", 0.9124, 0.1863, 0.6799], ["N", 0.3136, 0.3102, 0.8485], ["Er", 0.2655, 0.6286, 0.2332], ["Er", 0.1016, 0.1667, 0.9701], ["Er", 0.8252, 0.659, 0.7136], ["O", 0.1371, 0.7328, 0.6431], ["Er", 0.6884, 0.2617, 0.4518], ["Er", 0.539, 0.6538, 0.8612], ["O", 0.6696, 0.1319, 0.2727], ["O", 0.513, 0.8273, 0.9436], ["O", 0.674, 0.009, 0.7938], ["O", 0.7691, 0.7466, 0.1428], ["O", 0.9736, 0.7244, 0.8111], ["O", 0.8058, 0.9667, 0.3929], ["O", 0.8846, 0.5532, 0.3693], ["Al", 0.3975, 0.4195, 0.7555], ["Er", 0.1309, 0.3708, 0.6813], ["O", 0.9875, 0.0406, 0.5664], ["N", 0.7302, 0.4442, 0.5299], ["Er", 0.1547, 0.0728, 0.4749], ["N", 0.263, 0.1834, 0.6002], ["Al", 0.5025, 0.5243, 0.1534], ["O", 0.9711, 0.3292, 0.5604], ["Er", 0.406, 0.8079, 0.3882], ["Al", 0.2929, 0.1663, 0.7628], ["Er", 0.0883, 0.8802, 0.8079], ["Al", 0.0784, 0.6906, 0.0732], ["N", 0.1227, 0.1128, 0.2902], ["O", 0.739, 0.8026, 0.8698], ["O", 0.2935, 0.837, 0.2383], ["O", 0.5158, 0.5437, 0.5021], ["Al", 0.6332, 0.9189, 0.9127], ["Er", 0.3485, 0.9539, 0.9143], ["O", 0.1952, 0.0588, 0.8294], ["Er", 0.4341, 0.2178, 0.9955], ["Er", 0.8661, 0.7858, 0.3058], ["O", 0.8043, 0.5264, 0.8511]]}, "structure_after_r2scan": {"lattice_angstrom": [[11.488, -0.119, 0.244], [-0.119, 11.107, 0.317], [0.244, 0.317, 11.197]], "sites_fractional": [["Al", 0.659, 0.9944, 0.3602], ["O", 0.6284, 0.635, 0.6893], ["O", 0.0761, 0.727, 0.2288], ["Al", 0.8003, 0.9045, 0.7651], ["Er", 0.357, 0.0364, 0.2246], ["O", 0.0678, 0.8496, 0.0015], ["N", 0.5507, 0.3809, 0.7537], ["Er", 0.6307, 0.8175, 0.5779], ["O", 0.9253, 0.9291, 0.1867], ["O", 0.8507, 0.3037, 0.311], ["O", 0.3685, 0.2228, 0.1639], ["O", 0.6787, 0.7589, 0.4038], ["O", 0.008, 0.8502, 0.4256], ["N", 0.4293, 0.0836, 0.7935], ["Er", 0.9248, 0.1202, 0.2664], ["Al", 0.6024, 0.4874, 0.6262], ["Er", 0.5845, 0.8003, 0.1433], ["O", 0.5095, 0.2234, 0.5416], ["Al", 0.8961, 0.4635, 0.5123], ["Er", 0.7027, 0.3146, 0.1766], ["O", 0.436, 0.8158, 0.5942], ["Al", 0.3652, 0.2882, 0.536], ["Er", 0.7814, 0.5944, 0.0217], ["Er", 0.9661, 0.4566, 0.2158], ["Er", 0.0893, 0.6737, 0.4509], ["O", 0.7616, 0.2361, 0.8035], ["O", 0.3529, 0.4753, 0.1425], ["Er", 0.6691, 0.5686, 0.3766], ["N", 0.6268, 0.2175, 0.0296], ["O", 0.2331, 0.0355, 0.0687], ["N", 0.8148, 0.837, 0.6239], ["O", 0.326, 0.9797, 0.4305], ["Er", 0.8172, 0.1349, 0.9574], ["Al", 0.6049, 0.0636, 0.125], ["N", 0.9788, 0.5714, 0.5996], ["Er", 0.1171, 0.9259, 0.1885], ["O", 0.5874, 0.9923, 0.5012], ["N", 0.5462, 0.9448, 0.2591], ["N", 0.9018, 0.9925, 0.8463], ["Er", 0.237, 0.3275, 0.2472], ["Al", 0.0561, 0.6415, 0.7222], ["O", 0.113, 0.3712, 0.0661], ["Al", 0.3648, 0.5105, 0.4776], ["Er", 0.6786, 0.3787, 0.8981], ["Er", 0.6075, 0.1724, 0.7145], ["Er", 0.8733, 0.8664, 0.0157], ["O", 0.9533, 0.1517, 0.0791], ["Er", 0.42, 0.0204, 0.5901], ["N", 0.1302, 0.5294, 0.809], ["O", 0.3466, 0.372, 0.3962], ["Er", 0.2487, 0.4886, 0.9615], ["Er", 0.9753, 0.4335, 0.9211], ["Al", 0.9058, 0.9278, 0.5183], ["O", 0.2651, 0.8242, 0.8045], ["Er", 0.3031, 0.6924, 0.6799], ["O", 0.754, 0.1622, 0.5822], ["N", 0.5903, 0.5376, 0.0186], ["O", 0.9691, 0.6031, 0.0582], ["O", 0.4653, 0.0285, 0.0553], ["O", 0.4794, 0.6555, 0.2391], ["N", 0.7022, 0.9682, 0.0361], ["O", 0.5943, 0.4387, 0.2644], ["N", 0.8301, 0.4085, 0.0665], ["N", 0.0187, 0.2741, 0.8221], ["N", 0.3226, 0.426, 0.6194], ["O", 0.3838, 0.5614, 0.8208], ["N", 0.2863, 0.6492, 0.4432], ["O", 0.1348, 0.4884, 0.2922], ["O", 0.2227, 0.6566, 0.0439], ["Er", 0.913, 0.1839, 0.6824], ["N", 0.2973, 0.3014, 0.862], ["Er", 0.2678, 0.6337, 0.2298], ["Er", 0.118, 0.1876, 0.9742], ["Er", 0.8233, 0.6459, 0.6998], ["O", 0.1343, 0.7555, 0.6306], ["Er", 0.6926, 0.2656, 0.4495], ["Er", 0.5393, 0.6495, 0.8678], ["O", 0.6869, 0.1331, 0.2711], ["O", 0.5032, 0.8173, 0.9528], ["O", 0.6553, 0.9714, 0.7637], ["O", 0.7614, 0.73, 0.1576], ["O", 0.9607, 0.7299, 0.8065], ["O", 0.814, 0.972, 0.3936], ["O", 0.8874, 0.5678, 0.3652], ["Al", 0.3923, 0.4095, 0.7617], ["Er", 0.1239, 0.3832, 0.6769], ["O", 0.9971, 0.0296, 0.5889], ["N", 0.733, 0.4495, 0.5328], ["Er", 0.1574, 0.057, 0.478], ["N", 0.2648, 0.1671, 0.6], ["Al", 0.5011, 0.5159, 0.1604], ["O", 0.9762, 0.3319, 0.5553], ["Er", 0.4084, 0.8062, 0.3915], ["Al", 0.2892, 0.1618, 0.7657], ["Er", 0.0825, 0.897, 0.7935], ["Al", 0.0834, 0.7041, 0.0686], ["N", 0.1203, 0.119, 0.2971], ["O", 0.7309, 0.7824, 0.8806], ["O", 0.2929, 0.8422, 0.238], ["O", 0.5173, 0.5422, 0.5014], ["Al", 0.6257, 0.9113, 0.91], ["Er", 0.3358, 0.9426, 0.9267], ["O", 0.1847, 0.058, 0.8383], ["Er", 0.4367, 0.2091, 0.9855], ["Er", 0.8653, 0.7855, 0.3098], ["O", 0.8112, 0.5161, 0.8461]]}, "run_times": ["r²SCAN and HSE06 on the channel in our DFT code, 2 runs (3 to 12 atoms): 24 to 45 s each on 16 vCPUs (AMD EPYC, Intel Xeon).", "melt, quench and vibrations of the glass with PET-MAD, 6 runs (106 atoms): 1,478 to 2,058 s each on 4 vCPUs (AMD EPYC).", "r²SCAN relaxation of the glass in our DFT code, 6 runs (106 atoms): 102 to 420 s each on 16 vCPUs (AMD EPYC).", "levels of the glass in our DFT code, once with HSE06 and twice with dielectric-dependent PBE0, 6 runs (106 atoms): 199 to 638 s each on 16 vCPUs (AMD EPYC, Intel Xeon).", "melt and quench of the film with PET-MAD, 16 runs (143 atoms): 1,095 to 1,635 s each on 4 vCPUs (AMD EPYC, Intel Xeon).", "relaxation of the sheet on the film with PET-MAD and D3, 16 runs (179 atoms): 256 to 771 s each on 4 vCPUs (AMD EPYC, Intel Xeon).", "r²SCAN+rVV10 relaxation of the stack in our DFT code, 16 runs (179 atoms): 114 to 290 s each on 16 vCPUs (AMD EPYC, Intel Xeon)."]}